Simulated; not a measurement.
{"formula": "SmTe", "space_group": "Fm-3m", "property": "sound speeds, the Debye temperature, and rough estimates of the thermal conductivity", "method": {"name": "Christoffel's equation for sound, starting from the crystal as relaxed in r²SCAN", "program": "dft", "in_general": "The elastic constants, from strained cells in the ground state's own method, give the speeds and the Debye temperature. Cahill's model gives the conductivity of a glass, and Slack's formula a rough one for the crystal, with no scattering calculated and the anharmonicity guessed from Poisson's ratio. In our test on 51 measured crystals, with r²SCAN's elastic constants, Slack's was typically off by a factor of 2.6, either way. The ground state's own program gives the stresses. Our own scripts fit the elastic constants to them, and apply the published formulas.", "caveats": ["The ground state's runs didn't search the filling of the open d or f shell, so a state of lower energy, perhaps with a gap, may have been missed.", "Its ground states have the 4f electrons of Sm in the valence, without multiplets, so a moment is a spin moment alone. The real Sm²⁺ ion has no moment in its ground state, since its orbital moment cancels its spin. So the magnetic order here isn't real, though in our tests with r²SCAN+U it moved the gap by 0.5 eV."]}, "structure": {"cell": {"a": 6.532}, "sites": [["Sm", "4a", 0, 0, 0], ["Te", "4b", 0.5, 0.5, 0.5]], "relaxed_in": "r²SCAN", "starting_structure": "a measured one from the Crystallography Open Database"}, "values": {"longitudinal_sound_speed_of_a_polycrystal_in_km/s": null, "shear_sound_speed_of_a_polycrystal_in_km/s": null, "Debye_mean_of_the_sound_speeds_in_km/s": null, "highest_sound_speed_in_any_direction_in_km/s": null, "lowest_sound_speed_in_any_direction_in_km/s": null, "acoustic_impedance_of_a_polycrystal_in_MRayl": null, "Debye_temperature_from_the_elastic_constants_in_K": null, "least_lattice_thermal_conductivity_at_300_K_by_Cahill's_model_in_W/(m_K)": null, "lattice_thermal_conductivity_at_300_K_by_Slack's_formula_in_W/(m_K)": null}, "notes_on_the_results": {"notes": ["Sound, from the elastic constants by the DFT code's r²SCAN: not settled. The energy jumps in a strained cell, as it does where the electrons end in another state, so the stresses give no reliable elastic constants."]}, "run_times": {"this_calculation": ["r²SCAN relaxation in a fixed cell for the elastic constants, 3 runs (2 atoms, 18×18×18 k-mesh, spin-polarised, 1 step): 19 to 55 s each on 16 vCPUs, summing to 2.0 min."]}}